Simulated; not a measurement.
{"formula": "SrLa2Te4", "space_group": "I-42d", "property": "Pockels effect", "method": {"name": "r²SCAN perturbation theory for χ⁽²⁾, the Raman tensors and the Born charges, and r²SCAN+rVV10 finite displacements for the vibrations at Γ, in a clamped cell at 0 K and at low optical frequency", "program": "The DFT code, with our own scripts for combining those by Veithen, Gonze and Ghosez's formula", "known_error": "In our tests on ten bulk crystals with gaps over 1.5 eV in r²SCAN, a main entry was typically 16% from the measured one and 0.6 to 1.3 times it, but three or four times off against films of AlN and GaN, and other entries were rougher."}, "notes": ["r is in Voigt's notation, with x, y and z along a, b and c. Symmetry gives the entries that aren't listed, and all change sign in the inverted crystal.", "Each largest value is over all polarisations of the light and directions of the field. The field's sense, which isn't given, is the one that makes r positive, and its parts' signs follow that.", "A field E changes the refractive index n by −n³rE/2.", "The values leave out spin–orbit coupling.", "The remaining notes are on the crystal's structure and ground state.", "The gap in r²SCAN+rVV10 is typically 20 to 30% too narrow, by our tests.", "With spin–orbit coupling a gap in r²SCAN+rVV10 is usually too narrow, so it needn't be nearer the real one than the gap without."], "values": {"largest_r_pm_per_V": 1.13, "largest_n3r_pm_per_V": 31.7, "largest_n3r_over_the_permittivity_along_the_field_pm_per_V": 1.64, "of_the_largest_r": {"light_polarised": "at θ = 46° from z and φ = 45° from x", "field": "at θ = 77° from z and φ = 45° from x", "electrons_part_pm_per_V": 0.66, "ions_part_pm_per_V": 0.47, "clamped_permittivity_along_the_field": 19.3, "vibrations_that_give_most": [{"frequency_cm-1": 115, "part_pm_per_V": 0.87, "kinetic_energy": "49% on Te, 32% on La and 19% on Sr"}, {"frequency_cm-1": 104, "part_pm_per_V": -0.4, "kinetic_energy": "54% on Te and 37% on La"}, {"frequency_cm-1": 83, "part_pm_per_V": 0.26, "kinetic_energy": "50% on Te and 46% on La"}]}, "r_pm_per_V": {"r41": -1.1, "r63": -0.49}, "electrons_parts_pm_per_V": {"r41": -0.6, "r63": -0.59}, "ions_parts_pm_per_V": {"r41": -0.5, "r63": 0.1}, "refractive_indices_for_light_polarised": {"across c": 3.055, "along c": 3.03}}, "structure": {"cell": {"a": 9.743, "c": 9.747}, "sites": [["Sr", "4a", 0, 0, 0], ["La", "8d", 0.3722, 0.25, 0.125], ["Te", "16e", 0.0759, 0.1741, 0.3049]], "relaxed_in": "r²SCAN+rVV10", "starting_structure": "a calculated one, made by putting other elements into a structure from the Materials Project or the Crystallography Open Database and relaxing it with the learned potential PET-OMat"}, "ground_state": {"method": "r²SCAN+rVV10", "program": "dft", "energy_above_hull_meV_per_atom": 0, "magnetic_order": "none"}, "notes_on_the_results": {"notes": ["The electrons' response keeps r²SCAN's own gap, which is about 1.6 eV on its k-mesh, though a mesh can miss the band edges. The cell is clamped, as above its acoustic resonances, so the part that a piezoelectric strain adds is left out.", "The product n³r is largest for about the same light and field as r.", "The ratio of n³r to the clamped permittivity along the field is largest for about the same light and field as r."]}, "run_times": {"this_property": ["r²SCAN DFPT Raman tensors and χ⁽²⁾ with their ground state (14 atoms, 3×3×3 k-mesh, 5×5×5 k-mesh for the density and further k-points of its own for the field's response): 11 min on 16 vCPUs (Intel Xeon).", "r²SCAN+rVV10 finite-difference Γ-point phonons with their ground state (14 atoms, 32 k-points): 5.5 min on 4 vCPUs (Intel Xeon 6975P-C).", "r²SCAN DFPT permittivity and Born charges with their ground state (14 atoms, 32 k-points, further k-points of its own for the field's response): 77 s on 4 vCPUs (Intel Xeon 6975P-C).", "Together these used 3.3 vCPU-hours."]}}